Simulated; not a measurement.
{"formula": "Ba4InO2", "space_group": "Ima2", "property": "band gap", "method": {"name": "HSE06, without phonons or spin–orbit coupling", "program": "dft", "known_error": "In our tests HSE06 left no gap in two magnets that are measured to have one of about 1 eV or more."}, "notes": ["The calculation keeps the crystal's symmetry, so it could miss a gap that needs orbitals or charges to order, or atoms to pair.", "The remaining notes are on the crystal's structure and ground state.", "r²SCAN+rVV10 can give a metal moments that are too large, or that the real one lacks, and can choose the wrong order."], "caution": "The crystal's structure or ground state is in some doubt; see the notes after the results.", "values": {"band_gap_eV": 0.0, "sizes_of_the_largest_moments_within_atomic_spheres_μB": {"In": 0.21}}, "structure": {"cell": {"a": 7.434, "b": 19.073, "c": 6.18}, "sites": [["Ba", "4a", 0, 0, 0], ["Ba", "4b", 0.25, 0.108, 0.4711], ["Ba", "8c", 0.0125, 0.1967, 0.9692], ["In", "4b", 0.25, 0.6051, 0.9813], ["O", "4b", 0.25, 0.0971, 0.0427], ["O", "4b", 0.25, 0.2289, 0.6819]], "relaxed_in": "r²SCAN+rVV10", "starting_structure": "a calculated one from the Alexandria database"}, "ground_state": {"method": "r²SCAN+rVV10", "program": "dft", "energy_above_hull_meV_per_atom": 61, "band_gap_eV": 0.0, "magnetic_order": "antiferromagnetic"}, "notes_on_the_results": {"notes": ["The valence and conduction bands overlap, by at least 0.33 eV.", "The remaining notes are on the crystal's structure and ground state.", "The crystal's relaxation began in space group Cc with 14 atoms in the primitive cell, and ended within 0.03 Å of the higher symmetry of space group Ima2.", "In its magnetic order, a distortion strains the crystal by up to 0.2%, which is averaged out in the structure that is given."]}, "run_times": {"this_property": ["HSE06 single point with band energies (28 atoms, 8 k-points, bands at 11 k-points, spin-polarised): 34 min on 32 vCPUs (AMD EPYC)."]}}